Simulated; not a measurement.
{"formula": "Cs3Pb2MgF9", "space_group": "P-3m1", "property": "band gap", "method": {"name": "HSE06, without phonons or spin–orbit coupling, but for the values that name the coupling", "program": "dft", "known_error": "In our tests on ten halides of Tl or Pb, HSE06 without spin–orbit coupling missed the measured gap by 0.3 eV on average, either way."}, "notes": ["The change that spin–orbit coupling makes to the gap is from HSE06 made self-consistent with it.", "In our tests on five halides of Tl or Pb, HSE06's gap with the coupling was 0.4 to 1.0 eV narrower than the measured one."], "values": {"band_gap_eV": 5.46, "gap_type": "indirect", "valence_top_at": "Γ", "conduction_bottom_at": "A", "least_direct_gap_eV": 5.79, "least_direct_gap_at": "A", "band_gap_with_spin_orbit_eV": 4.5, "least_direct_gap_with_spin_orbit_eV": 4.8}, "structure": {"cell": {"a": 6.476, "c": 7.934}, "sites": [["Cs", "1a", 0, 0, 0], ["Cs", "2d", "1/3", "2/3", 0.3345], ["Pb", "2d", "1/3", "2/3", 0.8095], ["Mg", "1b", 0, 0, 0.5], ["F", "3e", 0.5, 0, 0], ["F", "6i", 0.1467, 0.8533, 0.6467]], "relaxed_in": "r²SCAN", "starting_structure": "a calculated one from the Alexandria database"}, "ground_state": {"method": "r²SCAN", "program": "dft", "energy_above_hull_meV_per_atom": 3, "band_gap_eV": 4.72, "band_gap_with_spin_orbit_eV": 3.74, "magnetic_order": "none"}, "run_times": {"this_property": ["HSE06 single point with band energies (15 atoms, 18 k-points, bands at 2 k-points): 15 s on 16 vCPUs (Intel Xeon).", "HSE06 single point (15 atoms, 18 k-points): 6 s on 16 vCPUs (Intel Xeon).", "HSE06+SOC single point (15 atoms, 18 k-points): 40 s on 16 vCPUs (Intel Xeon).", "Together these used 16 vCPU-minutes."]}}